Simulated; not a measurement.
{"formula": "HfPd3", "space_group": "P6_3/mmc", "property": "relaxed structure and ground state", "method": {"name": "PBEsol", "program": "VASP 6.6.1", "in_general": "The crystal is relaxed with density functional theory in VASP, a plane-wave PAW code, using PBEsol, a GGA functional, with spin. DFT starts from a learned potential's guess (PET-MAD or PET-OMat) where that lies near the starting structure, and from the starting structure too where the guess goes far. A few collinear magnetic orders are tried wherever a moment survives, and the relaxation keeps the starting symmetry unless such an order lowers it. All this is at 0 K, for perfectly ordered crystals, without zero-point energy, spin–orbit coupling, a Hubbard U or long-range dispersion forces. VASP gives the energies, forces and stresses, and our own optimiser moves the atoms and the cell, with the stress corrected for the finite cutoff."}, "values": {"volume_Å3_per_atom": 15.45, "density_g_per_cm3": 13.37, "formation_energy_eV_per_atom": -0.912, "band_gap_eV": 0.0, "magnetic_order": "none"}, "structure": {"cell": {"a": 5.584, "c": 9.154}, "sites": [["Hf", "2a", 0, 0, 0], ["Hf", "2c", "1/3", "2/3", 0.25], ["Pd", "6g", 0.5, 0, 0], ["Pd", "6h", 0.8307, 0.6614, 0.25]], "relaxed_in": "PBEsol", "starting_structure": "a measured one from the Crystallography Open Database", "before_relaxation": {"space_group": "P6_3/mmc", "cell": {"a": 5.595, "c": 9.192}, "sites": [["Hf", "2a", 0, 0, 0], ["Hf", "2c", "1/3", "2/3", 0.25], ["Pd", "6g", 0.5, 0, 0], ["Pd", "6h", 0.833, 0.666, 0.25]]}}, "measured": ["Measured at an unlisted temperature: a = 5.595 Å and c = 9.192 Å (Transactions of the Metallurgical Society of AIME 215, 976, 1959; COD 1523506). The relaxed volume is 0.8% smaller. In the measured cell, the relaxed fractional coordinates put every atom within 0.03 Å of its measured place."], "notes_on_the_results": {"notes": ["Relaxed HfPd₃: space group P6_3/mmc, 16 atoms in the primitive cell, 15.45 Å³ per atom, 13.37 g/cm³", "Neighbours: Hf1 has 12 Pd (6 at 2.79 and 6 at 2.81 Å) [cuboctahedron]. Hf2 has 12 Pd (6 at 2.79 and 6 at 2.80 Å) [anticuboctahedron]. Pd1 has 8 Pd at 2.79 Å and 4 Hf (2 at 2.79 and 2 at 2.80 Å) [cuboctahedron]. Pd2 has 8 Pd (2 at 2.75, 4 at 2.79 and 2 at 2.84 Å) and 4 Hf (2 at 2.79 and 2 at 2.81 Å) [anticuboctahedron]. The shortest Hf–Hf distance is 3.95 Å.", "Formation energy: −0.912 eV per atom, from hcp Hf (space group P6_3/mmc) and fcc Pd (space group Fm-3m, ferromagnetic in PBEsol, unlike the real metal).", "Magnetism: no moments. No lower state came from starting with parallel spins.", "Band gap (PBEsol): none, so it is a metal. Its electrons could fill whole bands, but these overlap the next by at least 0.98 eV. The density of states at the Fermi level, averaged over about 0.1 eV, is 0.16 per eV per atom."]}, "run_times": {"this_calculation": ["VASP, PBEsol single point, 4 runs (16 atoms): from 77 s (144 k-points, light settings) to 4.4 min (144 k-points, spin-polarised, light settings) on 32 vCPUs, summing to 11 min.", "The learned potential PET-OMat, finite-difference Hessian to precondition DFT's relaxation (16 atoms): 8 s on 4 vCPUs (AMD EPYC).", "VASP, PBEsol relaxation (16 atoms, 108 k-points, 3 steps): 3.9 min on 32 vCPUs (AMD EPYC).", "VASP, PBEsol single point with band energies (16 atoms, 245 k-points, bands at 64 k-points): 4.3 min on 32 vCPUs (AMD EPYC).", "Together these used 10 vCPU-hours."]}}